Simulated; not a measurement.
{"material": "amorphous SiO₂/largely crystalline HfO₂ with an oxide layer of 75% Sn and 25% Ca", "family": "dipole layers between amorphous silica and largely crystalline hafnia", "design": {"dopant": "Ca", "codopant": "Sn", "share": 75}, "added_cations_1e14_per_cm2": {"Ca": 1.81, "Sn": 5.44}, "method": "Learned potentials made this structure. NEP89 quenched the two films, and PET-MAD relaxed them, and then, with every mass set to 25 u, melted the middle of the stack at 5000 K, held it at 3200 K for 4.5 ps, cooled it to 1400 K in 9 ps and then to 100 K, and relaxed it. r²SCAN at 500 eV (PAW, Γ point, dipole correction) then relaxed it for up to 12 steps, towards 0.12 eV/Å. Atoms tagged 0 stayed where the potentials put them, and those tagged 2 moved as one body. The undoped stacks' and crystalline oxides' values were calculated beforehand in the DFT code, with the same PAW files. A threshold shift is the vacuum step of a blank, which is the same stack with a layer of HfO₂, less this stack's.", "check_against_measurements": "This method missed its check: for six elements, differences between mean shifts were 0.32 V off, where 0.25 was allowed and predicting no change gives 0.44. That supports a large change's direction, and not its size. The other quantities are unchecked. No measured shift was compared for Ca. No measured shift was compared for Sn.", "limits": "There is no silicon channel, gate metal or fixed charge, and the layer was put at the interface by hand. The potentials have no explicit long-range electrostatics. PET-MAD's energies favour large dipoles more than r²SCAN's do, so it probably exaggerates differences between layers. The slab's free faces can set its gap. The melt's height is fixed by an assumed volume for each oxide, which the added thickness mostly repeats.", "note": "This is one small glass. Its step scatters from glass to glass by 0.6 to 1.2 V, depending on the layer, so only the mean of many is a prediction. A state's shares are as the DFT code divides it among the atoms, and another division would give other shares.", "zero_of_the_shifts": "The blank only adds HfO₂ to HfO₂, which should shift nothing, yet its vacuum step lies 0.26 ± 0.05 V from that of the stack with no layer, for an unknown cause. So the zero of these shifts is unsure by about that much, and those from the blank were mostly more negative than the measured ones. This layer's mean shift is negative from the blank and positive from the stack with no layer, so the calculation doesn't show which way it moves a threshold.", "threshold_shift_of_all_cells_V": {"mean": -0.205, "standard_error": 0.081, "cells": 120, "mean_from_the_stack_with_no_layer": 0.043}, "r2SCAN": {"vacuum_step_hafnia_less_silica_eV": -0.859, "slab_gap_eV": 1.041, "highest_filled_state_shares": {"O": 0.95, "Si": 0.0, "Hf": 0.04, "Sn": 0.0, "Ca": 0.0}, "lowest_empty_state_shares": {"O": 0.53, "Si": 0.02, "Hf": 0.01, "Sn": 0.44, "Ca": 0.0}, "threshold_shift_V": 0.092, "largest_force_left_eV_per_angstrom": 0.917, "dopants": {"Ca": {"effective_coordination_number": 5.76, "oxygen_bond_angstrom": 2.335, "share_of_its_oxygens_on_Si": 0.17, "share_of_its_oxygens_on_Hf": 0.75}, "Sn": {"effective_coordination_number": 4.76, "oxygen_bond_angstrom": 2.045, "share_of_its_oxygens_on_Si": 0.41, "share_of_its_oxygens_on_Hf": 0.45}}, "Si_O_Si_bridges": 43, "oxygens_on_one_Si": 10, "O_O_bonds": 0}, "structure_from_the_learned_potentials": {"cell_angstrom": [10.5, 10.5, 29.0], "elements": "O Si Si O O Si Si O O Si O O O O O O Si Si O O O O O Si O O O O O Si O O Si Si Si O O O O O Si O Si O O Si O Si O O O O O O Si Si Si O Si O Si O O O O O Si Si Si O O O O O Hf O O O O O Hf O Hf O Hf O O O O Hf O O O O O Hf O Hf Hf O Hf O O Hf Hf O O O O Hf O O Hf O O Hf Hf O Hf Hf O Hf Hf O O O Hf O O O O Hf O Hf O O Hf Hf O O O O O O Sn Sn O O O O O O O Sn Ca Sn O O O O Sn O O Ca O Sn", "tags": "1000100101101101111100110000111110100111001011001001100111001011001001112222122121212212112222211222212112121122122112121111112121122112221111111111111111111111111111", "positions_angstrom": [[1.102, 3.851, 10.396], [0.858, 0.258, 6.513], [0.683, 7.931, 6.165], [0.767, 7.976, 7.795], [8.99, 4.21, 10.367], [5.648, 7.048, 6.42], [1.409, 3.101, 6.578], [2.779, 3.94, 12.333], [6.904, 7.275, 5.367], [2.675, 2.29, 12.328], [1.975, 7.694, 12.747], [8.52, 2.298, 8.04], [6.191, 0.356, 11.814], [7.658, 2.223, 13.318], [2.857, 6.079, 7.885], [2.822, 10.117, 12.311], [0.962, 6.643, 13.495], [6.942, 1.83, 11.924], [9.634, 7.04, 10.92], [1.902, 8.855, 10.138], [10.346, 3.455, 6.32], [1.143, 9.414, 5.631], [1.246, 1.876, 13.055], [9.566, 8.693, 10.99], [4.306, 6.373, 5.764], [8.108, 4.556, 6.819], [7.948, 8.412, 7.452], [8.141, 2.042, 5.567], [8.103, 9.151, 11.433], [8.121, 3.016, 9.523], [4.355, 7.399, 15.774], [2.426, 6.023, 10.569], [5.689, 6.598, 11.362], [8.178, 8.204, 5.831], [6.572, 9.464, 11.057], [1.36, 10.481, 8.036], [1.685, 6.778, 5.637], [2.724, 1.91, 10.702], [6.379, 9.523, 9.446], [10.108, 7.271, 14.044], [8.206, 0.493, 6.121], [6.148, 6.028, 7.568], [1.732, 4.864, 11.483], [6.993, 0.261, 7.216], [3.848, 1.889, 13.44], [1.785, 9.026, 11.794], [1.627, 2.932, 8.165], [8.802, 3.104, 6.644], [9.913, 9.325, 9.531], [5.395, 8.51, 7.149], [6.852, 3.969, 9.07], [7.897, 1.816, 10.561], [4.868, 6.314, 9.964], [9.749, 0.4, 6.635], [2.838, 5.842, 6.291], [2.3, 3.076, 9.618], [8.671, 5.837, 10.422], [7.253, 6.004, 11.231], [6.639, 9.308, 7.884], [1.596, 1.596, 5.945], [1.271, 1.604, 14.673], [2.412, 4.269, 6.005], [5.682, 8.214, 11.583], [5.968, 3.134, 11.723], [9.667, 7.594, 5.642], [8.064, 9.692, 5.126], [3.482, 5.665, 9.38], [0.899, 9.18, 8.886], [7.376, 5.182, 8.136], [8.393, 6.18, 8.869], [1.734, 5.848, 14.68], [3.598, 4.037, 9.361], [4.377, 6.536, 22.062], [4.047, 8.285, 23.873], [2.898, 10.036, 23.448], [6.856, 4.786, 23.827], [8.221, 4.786, 19.793], [9.3, 8.289, 23.871], [6.898, 10.039, 21.868], [0.476, 1.245, 20.226], [0.235, 1.286, 22.341], [5.296, 5.802, 12.701], [5.491, 4.785, 22.349], [8.249, 1.336, 20.101], [2.901, 3.035, 23.445], [1.604, 4.791, 23.824], [5.735, 1.322, 20.207], [6.904, 6.53, 21.866], [5.723, 3.106, 18.253], [7.063, 10.02, 19.728], [4.374, 3.036, 22.054], [4.373, 10.038, 22.063], [9.626, 6.539, 22.058], [1.602, 1.286, 23.814], [9.299, 4.791, 23.874], [1.984, 10.055, 19.676], [2.926, 8.29, 19.882], [8.154, 6.536, 23.451], [5.489, 1.288, 22.352], [9.297, 1.282, 23.869], [8.153, 3.037, 23.456], [5.815, 6.107, 17.943], [1.649, 3.04, 21.861], [1.866, 3.009, 19.76], [4.362, 4.646, 18.639], [6.905, 3.036, 21.869], [5.776, 8.2, 20.133], [9.625, 3.04, 22.065], [3.021, 1.297, 20.047], [9.632, 8.252, 18.528], [9.619, 10.036, 22.052], [6.858, 8.286, 23.819], [9.648, 1.317, 18.679], [1.649, 10.033, 21.86], [1.653, 6.535, 21.861], [7.096, 3.023, 19.693], [7.044, 6.537, 19.632], [4.044, 1.29, 23.873], [9.004, 6.534, 15.545], [2.901, 6.535, 23.449], [2.975, 4.778, 20.106], [4.482, 1.27, 18.391], [1.84, 6.576, 19.766], [3.91, 4.786, 16.362], [0.448, 4.793, 20.21], [5.841, 10.217, 18.208], [0.24, 4.79, 22.346], [4.617, 1.44, 16.258], [1.606, 8.288, 23.818], [2.046, 0.152, 14.934], [8.458, 6.623, 17.976], [8.152, 10.035, 23.45], [6.855, 1.29, 23.828], [9.739, 4.746, 18.41], [8.451, 2.869, 18.015], [4.046, 4.782, 23.868], [0.239, 8.29, 22.343], [5.487, 8.287, 22.349], [0.429, 8.326, 20.156], [3.204, 3.023, 18.225], [5.715, 4.828, 20.228], [0.533, 10.196, 18.089], [0.431, 3.009, 18.325], [3.138, 6.33, 18.156], [6.723, 4.372, 13.093], [0.675, 9.723, 16.127], [9.631, 4.832, 16.36], [0.48, 6.494, 18.243], [8.586, 10.078, 18.32], [8.325, 4.9, 14.077], [0.613, 5.455, 12.44], [9.68, 8.417, 16.384], [7.141, 6.985, 15.301], [3.99, 3.004, 15.344], [4.432, 8.418, 18.116], [5.646, 5.935, 15.899], [8.227, 8.201, 19.965], [1.999, 2.855, 15.371], [10.371, 1.171, 15.449], [3.184, 10.272, 18.083], [4.028, 10.204, 14.053], [0.171, 9.306, 11.998], [1.999, 8.359, 16.508], [8.702, 2.992, 15.331], [5.785, 4.079, 14.898], [2.612, 6.539, 16.247]]}, "structure_after_r2SCAN": {"cell_angstrom": [10.5, 10.5, 29.0], "elements": "O Si Si O O Si Si O O Si O O O O O O Si Si O O O O O Si O O O O O Si O O Si Si Si O O O O O Si O Si O O Si O Si O O O O O O Si Si Si O Si O Si O O O O O Si Si Si O O O O O Hf O O O O O Hf O Hf O Hf O O O O Hf O O O O O Hf O Hf Hf O Hf O O Hf Hf O O O O Hf O O Hf O O Hf Hf O Hf Hf O Hf Hf O O O Hf O O O O Hf O Hf O O Hf Hf O O O O O O Sn Sn O O O O O O O Sn Ca Sn O O O O Sn O O Ca O Sn", "tags": "1000100101101101111100110000111110100111001011001001100111001011001001112222122121212212112222211222212112121122122112121111112121122112221111111111111111111111111111", "positions_angstrom": [[0.987, 3.804, 10.321], [0.858, 0.258, 6.513], [0.683, 7.931, 6.165], [0.767, 7.976, 7.795], [8.909, 4.186, 10.427], [5.648, 7.048, 6.42], [1.409, 3.101, 6.578], [2.582, 3.978, 12.307], [6.904, 7.275, 5.367], [2.339, 2.346, 12.259], [1.654, 7.446, 12.613], [8.52, 2.298, 8.04], [5.968, 0.306, 11.744], [7.202, 2.303, 13.172], [2.857, 6.079, 7.885], [2.81, 9.741, 12.602], [0.518, 6.529, 13.344], [6.597, 1.806, 11.743], [9.477, 7.075, 10.946], [1.892, 8.903, 10.186], [10.346, 3.455, 6.32], [1.143, 9.414, 5.631], [0.766, 2.095, 12.77], [9.476, 8.722, 10.984], [4.306, 6.373, 5.764], [8.108, 4.556, 6.819], [7.948, 8.412, 7.452], [8.141, 2.042, 5.567], [8.034, 9.24, 11.445], [8.093, 3.008, 9.518], [3.855, 7.712, 15.504], [2.251, 6.012, 10.51], [5.563, 6.603, 11.334], [8.178, 8.204, 5.831], [6.485, 9.446, 11.043], [1.36, 10.481, 8.036], [1.685, 6.778, 5.637], [2.562, 1.855, 10.7], [6.346, 9.481, 9.44], [9.62, 7.195, 13.713], [8.206, 0.493, 6.121], [6.148, 6.028, 7.568], [1.531, 4.861, 11.405], [6.993, 0.261, 7.216], [3.331, 1.768, 13.415], [1.664, 8.868, 11.826], [1.627, 2.932, 8.165], [8.802, 3.104, 6.644], [9.909, 9.326, 9.54], [5.395, 8.51, 7.149], [6.852, 3.969, 9.07], [7.692, 1.812, 10.515], [4.742, 6.342, 9.953], [9.749, 0.4, 6.635], [2.838, 5.842, 6.291], [2.243, 3.051, 9.612], [8.557, 5.812, 10.472], [7.084, 5.943, 11.216], [6.639, 9.308, 7.884], [1.596, 1.596, 5.945], [0.57, 1.974, 14.398], [2.412, 4.269, 6.005], [5.627, 8.195, 11.592], [5.526, 3.024, 11.484], [9.667, 7.594, 5.642], [8.064, 9.692, 5.126], [3.381, 5.654, 9.383], [0.899, 9.18, 8.886], [7.376, 5.182, 8.136], [8.372, 6.165, 8.907], [1.182, 5.849, 14.64], [3.535, 4.031, 9.435], [3.913, 6.584, 21.618], [3.583, 8.334, 23.428], [2.434, 10.084, 23.003], [6.392, 4.834, 23.382], [7.791, 4.815, 19.379], [8.836, 8.337, 23.426], [6.434, 10.087, 21.423], [0.063, 1.269, 19.772], [-0.23, 1.334, 21.896], [5.014, 5.842, 12.658], [5.027, 4.833, 21.904], [7.826, 1.393, 19.672], [2.437, 3.084, 23.0], [1.139, 4.839, 23.379], [5.295, 1.376, 19.767], [6.44, 6.578, 21.421], [5.29, 3.074, 17.75], [6.666, 10.067, 19.323], [3.91, 3.084, 21.61], [3.909, 10.087, 21.618], [9.161, 6.588, 21.613], [1.138, 1.334, 23.369], [8.835, 4.839, 23.429], [1.537, 10.062, 19.27], [2.502, 8.358, 19.57], [7.69, 6.584, 23.006], [5.025, 1.336, 21.907], [8.833, 1.33, 23.424], [7.688, 3.085, 23.011], [5.448, 6.148, 17.487], [1.185, 3.088, 21.416], [1.455, 3.041, 19.301], [3.992, 4.731, 18.129], [6.44, 3.085, 21.424], [5.388, 8.248, 19.704], [9.161, 3.088, 21.62], [2.601, 1.377, 19.569], [9.186, 8.349, 18.091], [9.155, 10.084, 21.608], [6.394, 8.334, 23.374], [9.228, 1.364, 18.262], [1.185, 10.081, 21.415], [1.189, 6.584, 21.416], [6.656, 3.071, 19.278], [6.654, 6.568, 19.224], [3.579, 1.339, 23.428], [8.461, 6.502, 15.165], [2.437, 6.583, 23.004], [2.553, 4.751, 19.538], [4.064, 1.244, 18.077], [1.457, 6.652, 19.356], [3.415, 5.028, 15.989], [0.032, 4.964, 19.693], [5.45, 10.279, 17.792], [-0.224, 4.838, 21.901], [3.96, 1.136, 15.743], [1.142, 8.336, 23.373], [1.313, 0.535, 14.709], [8.155, 6.633, 17.602], [7.688, 10.084, 23.005], [6.391, 1.338, 23.383], [9.31, 4.764, 17.986], [8.031, 2.946, 17.648], [3.581, 4.83, 23.423], [-0.226, 8.338, 21.898], [5.023, 8.335, 21.904], [0.01, 8.328, 19.664], [2.844, 2.995, 17.52], [5.276, 4.848, 19.747], [0.097, 10.189, 17.617], [0.031, 3.038, 17.907], [2.821, 6.522, 17.814], [6.194, 4.204, 12.927], [-0.041, 9.88, 15.629], [9.174, 4.819, 15.998], [0.31, 6.668, 17.544], [8.159, 10.147, 17.883], [7.687, 4.942, 13.958], [0.296, 5.296, 12.311], [9.129, 8.488, 15.96], [6.627, 7.182, 15.011], [3.375, 3.088, 15.319], [4.145, 8.434, 17.841], [5.071, 6.126, 15.39], [7.814, 8.259, 19.525], [1.393, 3.114, 15.132], [9.666, 1.451, 15.119], [2.784, 10.215, 17.705], [3.135, 10.265, 14.505], [0.094, 9.331, 12.015], [1.57, 8.728, 15.37], [7.912, 3.042, 15.264], [5.25, 3.96, 14.747], [2.0, 6.882, 16.036]]}, "run_times": ["melt and quench of 2 cells with the learned potential PET-MAD, 64 runs (166 atoms): 2,030 to 5,473 s each on 4 vCPUs (AMD EPYC, Intel Xeon).", "r²SCAN relaxation, 126 runs (166 atoms): 122 to 878 s each on 16 vCPUs (AMD EPYC, Intel Xeon).", "HSE06 single point, 4 runs (166 atoms): 543 to 712 s each on 16 vCPUs (AMD EPYC, Intel Xeon)."]}